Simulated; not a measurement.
{"formula": "Ta2Pt3Se8", "space_group": "Pbam", "property": "point defect", "of": {"defect": "interstitial Se"}, "method": {"name": "DD-RSH-CAM supercell at one k-point, with the atoms held where r²SCAN left them after a search in PBEsol, and corrected for its size", "program": "VASP 6.6.1, with our DFT code for the band gap and the permittivities, our DFT code for the step to the valence-band top, and pydefect 0.10.1 for the correction", "known_error": "This sort of defect wasn't checked systematically, but donors' levels deeper than 0.1 eV were 0.4 eV from measured ones on average, and anion vacancies' 0.2 eV. Any check of this hybrid's levels against measurement, here or in the notes, used r²SCAN's step from the supercell's highest filled level to the valence-band top. None was repeated with the hybrid's own step, which is used here. That step is calculated in our DFT code, and is taken to be the same in VASP."}, "notes": ["Charges from +2 to −2 were calculated, in a supercell of 78 atoms whose images lie 10.8 Å apart. There, at one mean-value k-point, away from Γ, VASP relaxed 17 defect structures with PBEsol, and then, with r²SCAN, the best at each charge that the defect held. A relaxation stops, often at its first step in the second functional, once it is predicted to gain under 4 meV more in the first or 8 meV in the second, and that gain is counted. One that runs out of steps may have up to 50 meV left. The size correction (after Kumagai and Oba) uses a static permittivity of 11.7 to 18.6 by axis.", "This method has missed carriers that trap themselves on low-spin Co in its oxides, so it may miss one on Pt here, and a level near a band edge may in truth be deeper.", "Each charge's spin was chosen at a k-point that splits degenerate levels, and in PBEsol unless another came close there, so a higher one may be the true one. Only its likeliest places were calculated, so a lower one may have been missed. Only the nearest neighbours are listed, so longer bonds may be left out."], "caution": "Some of these results are doubtful; see the notes after them.", "structure": {"cell": {"a": 11.07, "b": 15.297, "c": 3.587}, "sites": [["Pt", "2a", 0, 0, 0], ["Pt", "4g", 0.1441, 0.2778, 0], ["Ta", "4h", 0.2006, 0.8749, 0.5], ["Se", "4g", 0.0308, 0.8418, 0], ["Se", "4g", 0.2216, 0.9996, 0], ["Se", "4h", 0.0667, 0.3747, 0.5], ["Se", "4h", 0.2347, 0.7085, 0.5]], "relaxed_in": "r²SCAN", "starting_structure": "a calculated one from the Materials Project"}, "values": {"host_band_gap_eV": 1.19, "stable_charges": [0], "further_charges_may_be_stable": true, "transition_levels": []}, "ground_state": {"method": "r²SCAN", "program": "our DFT code", "energy_above_hull_meV_per_atom": 0, "magnetic_order": "none"}, "notes_on_the_results": {"notes": ["VASP then ran DD-RSH-CAM on five of the defect's structures and on the perfect cell, with the atoms held. Those are the states that were stable in r²SCAN or might become so, and the hybrid hasn't tested any other charge. The valence-band top is the perfect cell's highest level, moved by DD-RSH-CAM's own step from its k-point to the true top, and the gap of 1.2 eV is DD-RSH-CAM's by our DFT code. These values leave out spin–orbit coupling, which narrows the ground state's gap by 0.05 eV. The step from the perfect cell's highest filled level to the valence-band top is 0.14 eV, by two DD-RSH-CAM runs in our DFT code on r²SCAN's structures: the perfect supercell at its one k-point, and the crystal's own cell on a k-mesh. Having only one k-point shifts that level, usually downwards through the exact exchange, and counting the step from it cancels that error. DD-RSH-CAM's share of exact exchange falls from 100% at short range to 9% at long range, which is the inverse of the crystal's electronic permittivity, and is half way between at 0.4 Å. Where a band edge is made of d levels whose shell isn't full, DD-RSH-CAM's gap can be far too wide: by 1 to 3 eV in the monoxides from MnO to NiO (Liu et al., 2020, J. Phys.: Condens. Matter 32, 015502). In our tests it is 0.7 eV too wide in TiO₂, whose shell is empty, and in LiCoO₂, whose cobalt has no moment, it is 6.5 eV where HSE06 gives 4.2.", "A carrier is widely spread in the hybrid. In so small a cell its exchange with itself and the size correction then make its level too deep, so that isn't settled.", "A charge of +1 isn't counted, since its last carriers are probably the band's own, which only so small a cell holds near the defect.", "As the Fermi level rises through the gap, the defect's charge seems to go from +1 to 0. (+1/0) isn't settled, and came out 0.25 eV above the valence-band top and 0.93 eV below the conduction-band bottom. No negative state was found to be stable in the gap.", "Counting from the valence-band top, the study from r²SCAN's energies, in HSE06's gap of 1.2 eV, has (+2/0) at 0.13 eV. That puts (+2/0) 1.04 eV below HSE06's conduction-band bottom. Not all of that study's levels are settled.", "At a charge of 0, it has 2 Se at 2.31 to 2.81 Å and 1 Pt at 2.43 Å, and one Se atom has moved 1.0 Å away from it. At a charge of +1, with one unpaired electron and 34% of the atoms' spin on one Se, it has 1 Se at 2.31 Å and 1 Pt at 2.41 Å, and one Se atom has moved 1.0 Å away from it.", "At a charge of +1 a carrier has a wide orbital, which in so small a cell gains up to 0.13 eV too much by exchange with itself, so it may be bound that much less.", "The remaining notes are on the crystal's structure and ground state.", "At its size, the gap in r²SCAN is typically 20 to 40% too narrow, by our tests, and can be under half the real one."]}, "run_times": {"this_property": ["Our DFT code, r²SCAN DFPT permittivity and Born charges with their ground state (26 atoms, 40 k-points, further k-points of its own for the field's response): 10 s on one H100 GPU.", "Our DFT code, RPA@r²SCAN dielectric matrix at one q-point with its ground state (26 atoms, 3 k-points, 2,534 empty bands, 100 eV screening cutoff): 3.3 min on 16 vCPUs (AMD EPYC).", "Our DFT code, DD-RSH-CAM single point, 2 runs (26 atoms, 24 k-points): 3.5 to 5.7 min each on 32 vCPUs (AMD EPYC).", "Our DFT code, DD-RSH-CAM's screened stand-in single point with band energies (26 atoms, 24 k-points, bands at 2 k-points): 6.4 min on 32 vCPUs (AMD EPYC).", "Our DFT code, r²SCAN single point (26 atoms, 20 k-points): 24 s on 4 vCPUs (AMD EPYC).", "Our DFT code, HSE06 single point with band energies (26 atoms, 24 k-points, bands at 2 k-points): 5.2 min on 32 vCPUs (AMD EPYC).", "Our DFT code, HSE06 single point (26 atoms, 24 k-points): 4.2 min on 32 vCPUs (AMD EPYC).", "Our DFT code, r²SCAN single point with band energies (26 atoms, 32 k-points, bands at 4 k-points): 42 s on 4 vCPUs (AMD EPYC).", "Our DFT code, r²SCAN DFPT Γ-point phonons, permittivity and Born charges with their ground state (26 atoms, 40 k-points, further k-points of its own for the field's response): 15 s on one H100 GPU.", "pydefect, finite-size charge corrections, 19 runs: 2 to 4 s each on 4 vCPUs, summing to 46 s.", "Our DFT code, DD-RSH-CAM single point of the perfect supercell for the step to the valence-band top (78 atoms, 1 k-point): 5.9 min on 16 vCPUs (Intel Xeon).", "Our DFT code, DD-RSH-CAM single point with band edges for the step to the valence-band top (26 atoms, 42 k-points): 9.2 min on 16 vCPUs (Intel Xeon).", "Its runs, timed or not, include those on the perfect crystal, and the semilocal search for the defect's structures."]}}